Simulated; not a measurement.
{"fragment": "Si", "formula": "Si", "face": "C54-TiSi₂(111)", "about": "Part of a network of reactions for the thermal atomic layer deposition of TiSi2 on itself. The slab was cut from the crystal at rev-vdW-DF2's lattice (a = 4.805, b = 8.267, c = 8.541 Å), and is 6.9 Å thick, with its lowest 42% of atoms held and Si outermost. In rev-vdW-DF2 it had the lowest surface energy of 26 endings of 9 low-index faces that aren't polar, each in its smallest cell, at chemical potentials midway between those of the film's equilibria with its two neighbouring solids. In rev-vdW-DF2's tests of this slab with Cl, CO and an adatom, a finer k-mesh than the energies' moved an energy of adsorption by up to 0.01 eV (1.1%), a wider cell (where the site was the same) by 0.006 eV (0.5%), and more held layers by 0.04 eV (3.5%), where the percentages are of those energies' mean size. The film is taken to be this form of the crystal, though it may grow in another, or be amorphous.", "method": "Plane-wave PAW DFT. rev-vdW-DF2 made the structures and vibrations, from starts that learned potentials proposed, and r²SCAN+rVV10, optB88-vdW and RPBE are single points on those structures. optB88-vdW is close kin to rev-vdW-DF2, so their agreement shows little, and RPBE has no dispersion, so it binds large fragments too weakly. A star marks what is adsorbed. Each fragment is alone in its cell on a clean face, where a film that grows is crowded and rough. Energies are electronic, with no zero-point energy unless they say so. The slab is Ti24Si48, with its lowest 30 atoms held, in a cell of 1.36 nm² by 20 Å, with a dipole correction. Its k-mesh is 2×2 shifted for structures and 3×3 for energies, which are extrapolated from a Gaussian smearing of 0.2 eV. Each energy had a search for lower electronic states. rev-vdW-DF2's also tested for a magnet, and the other methods have spin only where it found one. Free molecules and solids were relaxed in rev-vdW-DF2 too, in cells and meshes of their own, and each method has one cutoff for them and the slab. Atoms count as bonded within 1.22 times the sum of their covalent radii plus 0.1 Å, and hollows of different stacking aren't told apart. Wavenumbers are with the slab held still, so by the reduced mass the stretch of a bond to one of its atoms is too low, by up to about half where that atom is much the lighter.", "search": "The learned potential PET-MAD relaxed 32 starts, which were made by docking it at random sites. Another learned potential relaxed 48 more starts. DFT relaxed 3 of the proposed structures.", "known_errors": ["Against 9 binding energies of H, O and small molecules on Ru, Rh and Ir, derived from measurements, the mean absolute error was 0.33 eV (29% of the mean size) in rev-vdW-DF2, 0.49 (43%) in r²SCAN+rVV10, 0.33 (29%) in optB88-vdW and 0.29 (25%) in RPBE. In rev-vdW-DF2, all of them were too strong. RPBE's error is mostly that of NH₃ and two alkanes, which it binds too weakly or not at all. In rev-vdW-DF2, 7 differences between them of over 0.2 eV (0.61 on average) were 25% off, and 100% had the right sign. So rev-vdW-DF2 missed our pass mark (0.2 eV and 25%, with differences under 50% off and 85% right in sign). Trends between faces are barely tested. No measured case had a halogen, a precursor or a large ligand, or was on Mo or a compound.", "No measured case had B, Si, P, a bare cluster or a C–C scission, and the error in an energy of formation grows with each atom.", "A random 75 early fragments were searched again, about three times as hard and from another seed. In rev-vdW-DF2 that found a state over 0.1 eV lower (3% of a mean formation energy) in 6 of them, by at most 0.8 eV. The larger ones among them had had about 50 to 65 starts on PET-MAD, where later ones have 112."], "formation_energy_eV": {"reaction": "SiH4(g) → Si* + 2 H2(g)", "rev-vdW-DF2": 0.04, "r²SCAN+rVV10": 0.12, "optB88-vdW": 0.15, "RPBE": 0.25, "range": "0.21 eV, 150% of their mean size (0.11 eV without RPBE)", "signs": "agree"}, "in_rev-vdW-DF2": {"bonded": "Si to 3 Si and 2 Ti", "bonds_to_the_slab_Å": {"Si1–Si(s)": [2.36, 2.38, 2.41], "Si1–Ti(s)": [2.71, 3.0]}, "bader_charge_e": -0.19, "work_function_eV": {"clean": 4.68, "with_it": 4.75}, "d_band_centre_of_the_bonded_atoms_when_clean_eV": 1.08, "largest_move_of_a_slab_atom_Å": 0.77, "wavenumbers_cm-1": "187 247 314", "poses_and_their_eV_above_it_on_the_structures_mesh": [["Si to 3 Si and 2 Ti", 0.0], ["Si to 3 Si and 2 Ti", 0.15]], "structure_Å": "Si1 0.00 0.00 0.95; Ti(s) 1.07 0.71 -1.75; Ti(s) -1.92 -0.03 -0.95; Si(s) -0.06 -1.66 -0.72; Si(s) -0.61 2.15 0.12; Si(s) 2.06 -1.03 0.26"}, "notes_on_the_results": {"doubts": ["It moves an atom of the slab by 0.77 Å, so it doesn't simply lie on the face as that was cut."]}, "run_times": ["a search for a fragment's poses with the learned potential PET-MAD (73 atoms): 130 s on 16 vCPUs (AMD EPYC).", "relaxations with a learned potential, and not DFT (73 atoms): 5 s on one shared H100.", "rev-vdW-DF2 relaxation of a slab, 4 runs (72 to 73 atoms): 25 to 66 s each on 16 vCPUs (AMD EPYC).", "rev-vdW-DF2 single point on a slab, with a search for lower electronic states, 3 runs (72 to 73 atoms): 29 to 251 s each on 16 vCPUs (AMD EPYC).", "r²SCAN+rVV10 single point on a slab, with a search for lower electronic states, 2 runs (72 to 73 atoms): 90 s each on 16 vCPUs (AMD EPYC).", "optB88-vdW single point on a slab, with a search for lower electronic states, 2 runs (72 to 73 atoms): 30 to 37 s each on 16 vCPUs (AMD EPYC).", "RPBE single point on a slab, with a search for lower electronic states, 2 runs (72 to 73 atoms): 27 to 31 s each on 16 vCPUs (AMD EPYC).", "rev-vdW-DF2 force constants of an adsorbate by finite differences in the DFT code (73 atoms): 103 s on 16 vCPUs (AMD EPYC)."]}